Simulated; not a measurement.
{"formula": "K2Mg(CO3)2·4H2O", "space_group": "P2_1/c", "property": "relaxed structure and formation energy", "method": {"name": "r²SCAN+rVV10", "program": "dft", "known_error": "On molecular and organic crystals with hydrogen in our tests, none with a Hubbard U, it put 14 formation energies 0.1 eV per atom below their measured enthalpies, and made volumes 5% too small, on average. Its competing phases and elements may have used any of our builds. Put on one zero, their energies agreed within 0.13 meV per atom in nine of ten, but about one magnetic run in fifty ended in another state."}, "notes": ["A learned potential took the relaxation's first steps, and DFT finished it. No distortion of lower symmetry was looked for, except any that an order of spins or orbitals brings, so the crystal may be unstable against one.", "The hull is built from a list of measured and predicted phases of these elements, in the same method. Most of those were relaxed by a learned potential and then loosely by DFT, which in a few left the potential's cell as it was.", "The formation energy leaves out zero-point energy, which matters with so much hydrogen.", "A label such as H1 counts that element's sites, in the structure's order.", "Our list of phases has no other structure of this formula, so none was compared.", "The gap in r²SCAN+rVV10 is typically 20 to 30% too narrow, by our tests."], "values": {"formation_energy_eV_per_atom": -1.578, "energy_above_hull_meV_per_atom": 0, "cohesive_energy_eV_per_atom": 4.46, "band_gap_eV": 5.44, "gap_is_direct": false, "least_direct_gap_eV": 5.46, "density_g_per_cm3": 2.14, "volume_Å3_per_atom": 9.95, "magnetic_order": "none", "dimensions_of_bonding": 3, "is_polar": false, "nearest_neighbours_Å": {"H–O": 0.98, "C–O": 1.28, "Mg–O": 2.05, "K–O": 2.68}, "neighbours": {"K": "10 O (7 at 2.68 to 3.01 and 3 at 3.38 to 3.41 Å) [2 more O at 3.71 to 3.75 Å]", "Mg": "6 O (2 at 2.05, 2 at 2.08 and 2 at 2.09 Å) [MgO₆ octahedron]", "H1, H2, H3 and H4": "1 O at 0.98 to 1.01 Å, facing 1 O at 1.58 to 1.73 Å (O–H···O 165 to 174°)", "C": "3 O (1 at 1.28, 1 at 1.29 and 1 at 1.30 Å)", "O1": "2 H at 1.00 and 1.01 Å (108° apart), 1 Mg at 2.08 Å and 2 K at 2.78 and 3.01 Å", "O2": "1 C at 1.28 Å, 1 Mg at 2.05 Å and 2 K at 2.74 and 2.81 Å", "O3": "2 H at 0.98 and 1.00 Å (104° apart), 1 Mg at 2.09 Å and 2 K at 2.97 and 3.38 Å", "O4 and O5": "1 C at 1.29 to 1.30 Å and 1 K at 2.68 to 2.70 Å"}, "shortest_distances_of_other_pairs_Å": {"K–C": 3.3, "K–Mg": 3.61}, "lowest_mixture_of_other_formulas": [{"formula": "K4(CO3)2·3H2O", "space_group": "C2/c", "share_of_atoms": 0.457, "formation_energy_eV_per_atom": -1.595, "structure_is_from": "the Materials Project"}, {"formula": "H2O", "space_group": "R-3", "share_of_atoms": 0.326, "formation_energy_eV_per_atom": -1.067, "structure_is_from": "the Materials Project"}, {"formula": "MgCO3", "space_group": "R-3c", "share_of_atoms": 0.217, "formation_energy_eV_per_atom": -2.26, "structure_is_from": "the Materials Project"}], "energy_above_that_mixture_meV_per_atom": -10}, "measured": ["Measured: density 2.03 g/cm³ (baylissite, from X-ray cell).", "Measured: density 2.01 g/cm³ (baylissite)."], "structure": {"cell": {"a": 6.707, "b": 6.178, "c": 12.005, "beta": 113.11}, "sites": [["K", "4e", 0.2284, 0.1359, 0.318], ["Mg", "2a", 0, 0, 0], ["H", "4e", 0.1958, 0.6528, 0.3601], ["H", "4e", 0.2112, 0.7015, 0.9757], ["H", "4e", 0.3125, 0.1836, 0.5772], ["H", "4e", 0.4313, 0.0942, 0.1126], ["C", "4e", 0.2581, 0.6416, 0.174], ["O", "4e", 0.109, 0.7168, 0.4032], ["O", "4e", 0.1227, 0.7005, 0.6472], ["O", "4e", 0.2975, 0.1605, 0.0545], ["O", "4e", 0.3137, 0.5456, 0.2768], ["O", "4e", 0.3384, 0.5772, 0.0977]], "relaxed_in": "r²SCAN+rVV10", "before_relaxation": {"source": "a calculated one from the Materials Project", "space_group": "P2_1/c", "cell": {"a": 6.948, "b": 6.269, "c": 12.259, "beta": 113.45}, "sites": [["K", "4e", 0.2334, 0.1487, 0.3174], ["Mg", "2a", 0, 0, 0], ["H", "4e", 0.1961, 0.6584, 0.3622], ["H", "4e", 0.2084, 0.6994, 0.9784], ["H", "4e", 0.3024, 0.1762, 0.5769], ["H", "4e", 0.424, 0.1044, 0.1134], ["C", "4e", 0.2566, 0.6505, 0.1759], ["O", "4e", 0.1109, 0.7168, 0.4057], ["O", "4e", 0.122, 0.6942, 0.6476], ["O", "4e", 0.2899, 0.1668, 0.0565], ["O", "4e", 0.3176, 0.5628, 0.2806], ["O", "4e", 0.3312, 0.5808, 0.0999]]}}, "notes_on_the_results": {"notes": ["Through its 6 O, Mg shares corners with 2 C. Through its 3 O, C shares a corner with 1 Mg. That count leaves out K.", "The formation energy is relative to bcc K, hcp Mg, H₂ molecules, graphite and O₂ molecules.", "The relaxed crystal is itself among the listed phases, one from the Materials Project, and the Materials Project or the COD lists a sample in its space group.", "No moments survive from a start with parallel spins.", "The band gap is indirect, from the zone-boundary point k = (0, 0.5, 0) to Γ. The least direct gap lies at Γ. Here k is in the reciprocal axes of the conventional cell."]}, "run_times": {"relaxation_and_ground_state": ["The learned potential PET-MAD, first guess at the structure, which DFT may not use (46 atoms): 15 s on 4 vCPUs (Intel Xeon).", "r²SCAN+rVV10 single point, 2 runs (46 atoms): 10 s (24 k-points, spin-polarised) and 17 s (90 k-points) on 16 vCPUs (AMD EPYC).", "r²SCAN+rVV10 relaxation (46 atoms, 24 k-points, 8 steps): 35 s on 16 vCPUs (Intel Xeon).", "r²SCAN+rVV10 single point with band energies, 2 runs (46 atoms, 24 k-points): 10 s (bands at 19 k-points) and 20 s (bands at 75 k-points) on 16 vCPUs (AMD EPYC).", "Together these used 26 vCPU-minutes."]}}